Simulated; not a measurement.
{"formula": "Cs3NbPoS3", "space_group": "R3m", "property": "spin–orbit splittings at the band edges", "method": {"name": "r²SCAN with spin–orbit coupling", "program": "dft", "known_error": "In our tests on 11 semiconductors with no atom heavier than tellurium, r²SCAN's split-off energies were typically 5% under the measured ones (in Carrier and Wei, arXiv:cond-mat/0403409), while its gaps are usually too narrow, and its spin splittings have had only one test against measurement (Sakano et al., arXiv:1205.3005)."}, "notes": ["The bands, and so the gap, were made self-consistent with spin–orbit coupling, with no atom moved.", "Coordinates of k are in the reciprocal axes of the conventional cell.", "The remaining notes are on the crystal's structure and ground state.", "Nearly all the compounds of Po from which the hull is built are copies of like elements' compounds, so a missing competing phase is likelier than usual.", "Without spin–orbit coupling, the gap in r²SCAN+rVV10 of a compound of Pb, Bi or Po can be far wider than the real one, as it is in PbTe and Bi₂Te₃.", "With spin–orbit coupling a gap in r²SCAN+rVV10 is usually too narrow, so it needn't be nearer the real one than the gap without."], "structure": {"cell": {"a": 11.386, "c": 8.463}, "sites": [["Cs", "9b", 0.145, 0.855, 0], ["Nb", "3a", 0, 0, 0.6252], ["Po", "3a", 0, 0, 0.2989], ["S", "9b", 0.225, 0.775, 0.3813]], "relaxed_in": "r²SCAN+rVV10", "starting_structure": "a guess, made by putting other elements into another crystal's structure, with its cell estimated from like compounds, by learned potentials and a fit to DFT's volumes"}, "values": {"r²SCAN_gap_without_the_coupling_eV": 2.36, "r²SCAN_gap_with_the_coupling_eV": 1.93, "valence_top_at": "near k = (0, 0, 0.13)", "conduction_bottom_at": "near k = (0.01, 0.98, 0.5)", "valence_spin_splitting_meV": 18, "valence_spin_splitting_coefficient_α_eV_Å": 0.1, "conduction_spin_splitting_meV": 1, "conduction_spin_splitting_coefficient_α_eV_Å": "under 0.05"}, "ground_state": {"method": "r²SCAN+rVV10", "program": "dft", "energy_above_hull_meV_per_atom": 86, "magnetic_order": "none"}, "notes_on_the_results": {"notes": ["Without the coupling, neither edge is a threefold level that lies clear of the other bands, so no split-off energy is given.", "Spins at the valence edge: the band's two branches lie 18 meV apart. The edge lies 0.093 Å⁻¹ from Γ, where time reversal makes them meet, and 5.3 meV higher than the band there. Near Γ they part by 2αk, with a linear coefficient α of 0.10 eV Å along [0 0 1] and next to nothing across it. The two branches carry next to no spin.", "Spins at the conduction edge: the band's two branches lie within 1 meV of each other. Near the zone-boundary point k = (0, 1, 0.5) they have no splitting that is linear in k, or one with a coefficient under 0.05 eV Å. The fit gives about 0.034, which is too small to be resolved here."]}, "run_times": {"this_property": ["r²SCAN single point, 2 runs (8 atoms): 8 s (28 k-points) and 22 s (175 k-points) on 4 vCPUs (Intel Xeon).", "r²SCAN single point with band energies, 3 runs (8 atoms, 28 k-points): from 15 s (bands at 7 k-points) to 23 s (bands at 40 k-points) on 4 vCPUs (Intel Xeon), summing to 58 s.", "r²SCAN+SOC single point with band energies (8 atoms, 28 k-points, with a search for the band edges over many further k-points): 1.9 min on 16 vCPUs (Intel Xeon).", "Together these used 36 vCPU-minutes."]}}